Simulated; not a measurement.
{"formula": "Pb3MgCl8", "space_group": "R-3m", "property": "effective masses", "method": {"name": "r²SCAN+rVV10 without spin–orbit coupling or phonons, as the bare bands' conductivity masses, averaged over each edge's carriers at 300 K", "program": "The DFT code and BoltzTraP2 26.3.1", "known_error": "Without spin–orbit coupling, masses in compounds of Tl, Pb, Bi, Po or At can be far off, and in our tests on two lead chalcogenides were about four times the measured ones or more."}, "notes": ["A carrier's mass is the harmonic mean over directions.", "The distance to the next band is the least at one k-point, among the states within 0.1 eV of the edge.", "Spin–orbit coupling on its heavy atoms can change the masses markedly.", "Coordinates of k are in the reciprocal axes of the conventional cell.", "The remaining notes are on the crystal's structure and ground state.", "Without spin–orbit coupling, the gap in r²SCAN+rVV10 of a halide of Tl or Pb is typically about 10% too narrow.", "With spin–orbit coupling a gap in r²SCAN+rVV10 is usually too narrow, so it needn't be nearer the real one than the gap without."], "structure": {"cell": {"a": 8.358, "c": 17.096}, "sites": [["Pb", "9d", 0.5, 0, 0.5], ["Mg", "3b", 0, 0, 0.5], ["Cl", "6c", 0, 0, 0.2553], ["Cl", "18h", 0.1477, 0.8523, 0.5821]], "relaxed_in": "r²SCAN+rVV10", "starting_structure": "a calculated one from the Alexandria database"}, "values": {"electron_mass_mₑ": 0.79, "electron_masses_by_direction_mₑ": {"in the ab plane": 0.54, "along c": 13}, "electron_density_of_states_mass_mₑ": 1.8, "effective_density_of_conduction_states_at_300_K_per_cm3": 5.9e+19, "conduction_bottom_at": "near k = (0, 0, 0.54)", "distance_to_the_next_conduction_band_eV": 0.47, "hole_mass_mₑ": 1.9, "hole_masses_by_direction_mₑ": {"in the ab plane": 1.6, "along c": 3.2}, "hole_density_of_states_mass_mₑ": 4.5, "effective_density_of_valence_states_at_300_K_per_cm3": 2.4e+20, "valence_top_at": "zone-boundary point k = (0, 0.5, 1)", "distance_to_the_next_valence_band_eV": 0.02}, "ground_state": {"method": "r²SCAN+rVV10", "program": "dft", "energy_above_hull_meV_per_atom": 92, "magnetic_order": "none"}, "run_times": {"this_property": ["r²SCAN+rVV10 single point with band energies, 2 runs (12 atoms, 3×3×3 k-mesh): 9 s (bands at 1 k-point) and 14 s (bands at 26 k-points) on 4 vCPUs (Intel Xeon).", "r²SCAN+rVV10 single point with band energies, 4 runs (12 atoms, 3×3×3 k-mesh): from 15 s (bands at 251 k-points) to 34 s (bands at 320 k-points) on 16 vCPUs (Intel Xeon), summing to 92 s.", "BoltzTraP2, band interpolation and Boltzmann transport (12 atoms, 4 bands, 411 irreducible k-points): 4 s on 4 vCPUs (Intel Xeon).", "Together these used 26 vCPU-minutes."]}}